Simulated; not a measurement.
{"formula": "PbMn3(BO3)4", "space_group": "R32", "property": "plasma frequency and Fermi velocity", "method": {"name": "r²SCAN+U (U = 1.7 eV on Mn)", "program": "The DFT code and BoltzTraP2 26.3.1", "known_error": "In our tests on 28 metals, its plasma frequencies missed the measured ones by 13% in the median and were mostly too high, most of all in the magnets Fe and FeSn, at 1.7 and 2.6 times the measured."}, "notes": ["BoltzTraP2 interpolated the bands from 146 irreducible k-points. The sums over the Fermi surface are at 300 K, without spin–orbit coupling. The plasma frequency is Drude's, unscreened. All electrons are taken to have one mean free path λ, which isn't calculated. Correlations that make electrons heavier are left out.", "These figures depend on the U, and this method can leave a real Mott insulator metallic.", "These are the figures of the magnetic order that is given, and can change much with that order.", "The remaining notes are on the crystal's structure and ground state.", "r²SCAN+U can choose the wrong magnetic order, or give one to a crystal that really has none."], "caution": "The crystal's structure or ground state is in some doubt; see the notes after the results.", "structure": {"cell": {"a": 9.564, "c": 7.689}, "sites": [["Pb", "3a", 0, 0, 0], ["Mn", "9d", 0.5506, 0, 0], ["B", "3b", 0, 0, 0.5], ["B", "9e", 0.4442, 0, 0.5], ["O", "9e", 0.5906, 0, 0.5], ["O", "9e", 0.8558, 0, 0.5], ["O", "18f", 0.0268, 0.2177, 0.1983]], "relaxed_in": "r²SCAN+U (U = 1.7 eV on Mn)", "starting_structure": "a calculated one from the Alexandria database"}, "values": {"plasma_frequency_eV": 1.16, "rms_fermi_velocity_1e5_m_per_s": 1.8, "resistivity_times_mean_free_path_1e-16_ohm_m2": 66.6, "lowest_plasma_frequency_eV": 1.05, "highest_plasma_frequency_eV": 1.36, "resistivity_times_mean_free_path_along_best_axis_1e-16_ohm_m2": 47.9, "resistivity_times_mean_free_path_along_worst_axis_1e-16_ohm_m2": 82.8, "spin_polarisation_of_current_percent": 100}, "ground_state": {"method": "r²SCAN+U", "program": "dft", "energy_above_hull_meV_per_atom": 64, "magnetic_order": "ferromagnetic", "kind_of_order_is_decided_in_this_method": false}, "notes_on_the_results": {"notes": ["The plasma frequency is 1.05 eV in the ab plane and 1.36 along c, with a root mean square of 1.16.", "The resistivity times λ is 82.8 × 10⁻¹⁶ Ω m² in the ab plane and 47.9 along c, with a harmonic mean of 66.6.", "The mean plasma frequency is 1.16 eV for the majority spin and 0.00 eV for the minority spin, which add in squares. In these sums the two spins have 0.16 and 0.00 states per eV and atom. With one relaxation time, the current's spin polarisation is 100%, in favour of the majority spin.", "The remaining notes are on the crystal's structure and ground state.", "The magnetic order is undecided, since the lowest states are too close to rank with confidence.", "The crystal comes out as a metal with its U, which suits insulators: a U favours moments, and an order of charges or orbitals that would open a gap can be missed."]}, "run_times": {"this_property": ["r²SCAN+U single point with band energies, 3 runs (20 atoms, 8×8×8 k-mesh, spin-polarised): from 40 s (bands at 52 k-points) to 87 s (bands at 320 k-points) on 16 vCPUs (Intel Xeon), summing to 3.4 min.", "BoltzTraP2, band interpolation and Boltzmann transport, 2 runs (20 atoms, 6 bands): 2 s (52 irreducible k-points) and 3 s (146 irreducible k-points) on 4 vCPUs (AMD EPYC).", "Together these used 54 vCPU-minutes."]}}